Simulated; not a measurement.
{"formula": "CsSbO(OH)4", "space_group": "P-1", "property": "dielectric response", "method": {"name": "r²SCAN perturbation theory, at 0 K", "program": "dft"}, "notes": ["Harmonic stretches of bonds to H lie several per cent above the real ones.", "Any group that turns in the real crystal, and would add to the static permittivity, is held here in one orientation.", "The indices and the reflectance, at normal incidence, hold well below the gap and above the vibrations, and the polarisability is by Clausius and Mossotti's relation. A single permittivity is a mean over directions, and the single index and the reflectance follow from the mean electronic permittivity. The principal indices are listed lowest first, and the birefringence is their spread.", "Tensors have x along a and y in the plane of a and b, and a Born tensor is that of the atom at its site's listed position, with a row for each direction of the field. An element's sites are numbered in the structure's order.", "The listed frequencies are harmonic, at Γ and transverse, with each degenerate set given once. Stability away from Γ wasn't calculated.", "The values leave out spin–orbit coupling.", "The remaining notes are on the crystal's structure and ground state.", "The gap in r²SCAN is typically 20 to 30% too narrow, by our tests."], "structure": {"cell": {"a": 6.514, "b": 6.559, "c": 7.506, "alpha": 90.54, "beta": 109.49, "gamma": 112.58}, "sites": [["Cs", "2i", 0.1684, 0.0159, 0.2868], ["Sb", "2i", 0.4603, 0.6332, 0.1423], ["O", "2i", 0.2212, 0.5579, 0.2667], ["O", "2i", 0.2477, 0.7308, 0.9358], ["O", "2i", 0.3158, 0.3251, 0.9959], ["O", "2i", 0.3321, 0.4541, 0.6331], ["O", "2i", 0.3679, 0.0573, 0.7222], ["H", "2i", 0.0833, 0.6171, 0.8752], ["H", "2i", 0.2792, 0.5216, 0.3956], ["H", "2i", 0.2733, 0.5435, 0.6886], ["H", "2i", 0.3399, 0.9484, 0.8103]], "relaxed_in": "r²SCAN", "starting_structure": "a calculated one from the Materials Project"}, "values": {"static_permittivity": 6.3, "electronic_permittivity": 2.65, "ionic_permittivity": 3.65, "refractive_index": 1.63, "principal_refractive_indices": [1.611, 1.627, 1.645], "birefringence": 0.034, "reflectance_below_the_gap": 0.057, "electronic_polarisability_Å3_per_formula_unit": 11.7, "static_permittivity_tensor": [[6.62, -0.22, -0.57], [-0.22, 6.47, 0.28], [-0.57, 0.28, 5.79]], "electronic_permittivity_tensor": [[2.62, -0.02, -0.04], [-0.02, 2.64, 0], [-0.04, 0, 2.68]], "born_charges_e": [{"site": "Cs", "mean": 1.34, "tensor": [[1.32, 0.02, -0.01], [0.03, 1.35, 0.07], [0, 0.03, 1.36]]}, {"site": "Sb", "mean": 4.03, "tensor": [[4.12, -0.39, -0.32], [-0.39, 3.9, 0.07], [-0.26, 0.06, 4.07]]}, {"site": "O1", "mean": -1.52, "tensor": [[-1.59, -0.23, 0.2], [-0.15, -1.29, 0.18], [0.11, 0.19, -1.68]]}, {"site": "O2", "mean": -1.51, "tensor": [[-1.63, 0.04, -0.43], [0.11, -1.49, 0.27], [-0.28, 0.07, -1.42]]}, {"site": "O3", "mean": -1.7, "tensor": [[-1.72, 0.01, 0.42], [0.02, -1.74, -0.27], [0.41, -0.28, -1.65]]}, {"site": "O4", "mean": -1.39, "tensor": [[-1.13, 0.09, -0.06], [0.1, -1.15, 0.26], [-0.25, 0.37, -1.88]]}, {"site": "O5", "mean": -1.47, "tensor": [[-1.2, 0.02, 0.07], [-0.03, -1.92, 0.04], [0.06, -0.06, -1.28]]}, {"site": "H1", "mean": 0.59, "tensor": [[0.89, 0.41, 0.39], [0.22, 0.41, 0.21], [0.29, 0.28, 0.46]]}, {"site": "H2", "mean": 0.62, "tensor": [[0.21, 0.02, -0.12], [-0.05, 0.43, -0.31], [0.03, -0.35, 1.23]]}, {"site": "H3", "mean": 0.38, "tensor": [[0.39, -0.01, -0.12], [-0.02, 0.37, 0.05], [-0.04, 0.03, 0.39]]}, {"site": "H4", "mean": 0.62, "tensor": [[0.35, 0.01, -0.03], [0.16, 1.12, -0.58], [-0.07, -0.34, 0.39]]}], "infrared_active_frequencies_cm-1": [68, 71, 77, 100, 152, 229, 232, 263, 286, 317, 328, 361, 441, 495, 534, 552, 570, 598, 621, 737, 802, 821, 990, 1050, 1113, 1138, 3325, 3374, 3434, 3696], "permittivity_that_each_adds": [0.71, 0.53, 0.68, 0.02, 0.05, 0.11, 0.11, 0.39, 0.03, 0.1, 0.02, 0.13, 0.07, 0.08, 0.08, 0.13, 0.08, 0.07, 0.05, 0.06, 0.04, 0.0, 0.02, 0.02, 0.0, 0.01, 0.02, 0.03, 0.01, 0.0], "other_optical_frequencies_cm-1": [52, 57, 70, 93, 113, 139, 156, 172, 227, 228, 252, 264, 304, 321, 353, 454, 484, 529, 548, 585, 618, 634, 752, 789, 800, 1018, 1080, 1109, 1173, 3322, 3374, 3405, 3695], "highest_polar_longitudinal_frequency_cm-1": 3700}, "ground_state": {"method": "r²SCAN", "program": "dft", "energy_above_hull_meV_per_atom": 0, "magnetic_order": "none"}, "notes_on_the_results": {"notes": ["Of the 3.65 that the ions add to the mean permittivity, 0.71 comes from the vibration at 68 cm⁻¹ (kinetic energy 57% Cs, 21% Sb and 21% O), 0.68 from that at 77 cm⁻¹ (58% Cs, 21% Sb and 20% O) and 0.53 from that at 71 cm⁻¹ (54% Cs, 23% Sb and 22% O). The polar vibrations' mean frequency, weighted by what each adds and taken over inverse squares, is 96 cm⁻¹.", "The lowest optical vibration's kinetic energy is 92% Cs, and the highest one's 94% H.", "The structure's symmetry forbids piezoelectricity."], "on_the_method": {"known_error": "In our tests against measurements, in r²SCAN, electronic permittivities of main-group and closed-shell compounds were typically 4% too high (65 crystals), and static ones under 20 were 4% off (85, mostly measured at room temperature), but no tested crystal was molecular or hydrogen-bonded."}}, "run_times": {"this_property": ["r²SCAN DFPT Γ-point phonons, permittivity and Born charges with their ground state (22 atoms, 48 k-points, further k-points of its own for the field's response): 63 s on 16 vCPUs (AMD EPYC)."]}}